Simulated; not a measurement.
{"formula": "Be2SiO4", "space_group": "R-3", "property": "relaxed structure and ground state", "method": {"name": "r²SCAN0", "program": "dft", "in_general": "The crystal is relaxed with density functional theory in a plane-wave PAW code, using r²SCAN0, a hybrid of r²SCAN with a quarter of exact exchange, with spin. DFT starts from a learned potential's guess (PET-MAD or PET-OMat) where that lies near the starting structure, and from the starting structure too where the guess goes far. A few collinear magnetic orders are tried wherever a moment survives, and the relaxation keeps the starting symmetry unless such an order lowers it. All this is at 0 K, for perfectly ordered crystals, without zero-point energy, spin–orbit coupling, a Hubbard U or long-range dispersion forces. Here r²SCAN relaxes each crystal first and searches its magnetic orders. r²SCAN0 then relaxes it again on a coarser k-mesh, and its energy is corrected to the usual mesh by the change that r²SCAN shows between the two. In HSE06, where we tested it, that leaves an error of about 2 meV per atom in an insulator, and up to 20 in a metal. Where both functionals give a crystal no moments and a gap of over 0.15 eV, and r²SCAN shows that the coarser mesh displaces its structure, that is corrected in the same way."}, "values": {"volume_Å3_per_atom": 8.66, "density_g_per_cm3": 3.02, "formation_energy_eV_per_atom": -3.076, "band_gap_eV": 9.16, "least_direct_gap_eV": 9.22, "magnetic_order": "none"}, "structure": {"cell": {"a": 12.397, "c": 8.196}, "sites": [["Be", "18f", 0.0155, 0.2099, 0.4156], ["Be", "18f", 0.0174, 0.2117, 0.0844], ["Si", "18f", 0.0158, 0.2116, 0.7499], ["O", "18f", 0, 0.667, 0.5834], ["O", "18f", 0.0866, 0.2089, 0.5848], ["O", "18f", 0.0881, 0.2094, 0.2498], ["O", "18f", 0.0877, 0.21, 0.9151]], "relaxed_in": "r²SCAN0", "starting_structure": "a measured one from the Crystallography Open Database", "before_relaxation": {"space_group": "R-3", "cell": {"a": 12.472, "c": 8.251}, "sites": [["Be", "18f", 0.0159, 0.2102, 0.4156], ["Be", "18f", 0.0178, 0.2119, 0.0846], ["Si", "18f", 0.016, 0.2116, 0.7499], ["O", "18f", 0.0001, 0.6672, 0.5834], ["O", "18f", 0.0866, 0.2089, 0.5849], ["O", "18f", 0.0885, 0.2097, 0.2497], ["O", "18f", 0.0878, 0.2101, 0.915]]}}, "measured": ["Measured at an unlisted temperature: a = 12.472 Å and c = 8.251 Å (Downs and Gibbs, American Mineralogist 72, 769, 1987; COD 9001088). The relaxed volume is 1.9% smaller. In the measured cell, the relaxed fractional coordinates put every atom within 0.01 Å of its measured place."], "notes_on_the_results": {"notes": ["Relaxed Be₂SiO₄: space group R-3, 42 atoms in the primitive cell, 8.66 Å³ per atom, 3.02 g/cm³", "Neighbours: Be1 and Be2 have 4 O at 1.62 to 1.65 Å [BeO₄ tetrahedron, angles 108 to 114°]. Si has 4 O (3 at 1.62 and 1 at 1.63 Å) [SiO₄ tetrahedron]. O1, O2, O3 and O4 have 1 Si at 1.62 to 1.63 Å and 2 Be at 1.62 to 1.65 Å. The shortest Be–Be distance is 2.71 Å, Be–Si 2.74 Å and Si–Si 3.70 Å.", "Formation energy: −3.076 eV per atom, from hcp Be (space group P6_3/mmc), Si (space group Fd-3m) and O₂ molecules.", "Magnetism: no moments.", "r²SCAN had relaxed the crystal to 8.80 Å³ per atom.", "Band gap (r²SCAN0): 9.16 eV, indirect, from a point near k = (0, 0, 0.39) to Γ. At their nearest, the two edges' k-points lie 0.30 Å⁻¹ apart. The least direct gap is 9.22 eV, at Γ. On this structure r²SCAN's gap is 6.82 eV, and its least direct gap is 6.87 eV. Here k is in the reciprocal axes of the conventional cell."]}, "run_times": {"this_calculation": ["The learned potential PET-MAD, first guess at the structure, which DFT may not use (42 atoms): 22 s on 4 vCPUs (AMD EPYC).", "r²SCAN single point, 3 runs (42 atoms): from 6 s to 7 s (both of those: 5×5×5 k-mesh) on 16 vCPUs (AMD EPYC), summing to 20 s.", "r²SCAN single point (42 atoms, 2×2×2 k-mesh): 4 s on 4 vCPUs (AMD EPYC).", "r²SCAN relaxation (42 atoms, 3×3×3 k-mesh, 4 steps): 7 s on 16 vCPUs (Intel Xeon).", "r²SCAN0 relaxation (42 atoms, 2×2×2 k-mesh, 6 steps): 24 s on 16 vCPUs (AMD EPYC).", "r²SCAN single point with band energies, 3 runs (42 atoms, 3×3×3 k-mesh): from 4 s (bands at 7 k-points) to 13 s (bands at 51 k-points) on 16 vCPUs, summing to 24 s.", "r²SCAN0 single point with band energies (42 atoms, 3×3×3 k-mesh, bands at 1 k-point): 32 s on 16 vCPUs (AMD EPYC).", "Together these used 30 vCPU-minutes."]}}